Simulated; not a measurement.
{"material": "amorphous AlBO₃ on 4H-SiC", "family": "amorphous insulators on GaN and silicon carbide", "design": {"channel": "4H-SiC", "host": "Al", "guest": "B", "share": 0.5, "nitrogen": 0}, "what": "one periodic stack of amorphous AlBO₃ and 4H-SiC(0001), with two interfaces", "formula": "Al24B24C120H24O84Si120", "method": "Quenched from the melt with the learned potential PET-MAD, and partly relaxed in r²SCAN with the channel's inner planes held. The barriers use this stack's line-up, HSE06 edges for the channel, and dielectric-dependent PBE0 edges for the vibrating glass. The channel is two mirrored halves, whose backs are capped with hydrogen and face each other across a gap.", "check_against_measurements": {"summary": "Barriers for holes were compared with 18 photoemission values from three groups, mostly of simple oxides on GaN. A change of insulator within one group's values was 0.63 eV off, against 1.03 eV for predicting no change, but among the metal oxides alone it was hardly better than predicting no change. Barriers for electrons failed the same check (1.6 eV off, no better than no change), and oxynitrides, the interface's own dipole and the other properties are unchecked.", "properties": {"barrier for holes": {"bar": "missed, with an error in a change of 0.63 eV, where 0.5 was allowed and predicting no change gives 1.03", "least_change_taken_as_resolved": "0.65 eV"}}, "failed": {"barrier for electrons": "an error in a change of 1.63 eV, against a bar of 0.50 and 1.60 for predicting no change"}}, "known_limit": "Against 12 measured cases on GaN and SiC, ten of this method's conduction edges were within about 0.8 eV, as often high as low. MgO's was about 3 eV too low, and that of an oxide of Al and Ti 1.5 eV too high. So a change in the barrier for electrons between insulators was no better than predicting none.", "caveats": ["By our own rule, a cell is partly crystallised if its cations' strongest Bragg peak is over half a perfect crystal's. Glassy ones have 0.15 to 0.4 of it, and some lie between.", "The hybrid's gaps of these glasses can miss those of real films by about 2 eV either way. Silica's is 9.9 eV against a measured 8.9 (Afanas'ev and Stesmans, 2000), and MgO's barriers on GaN are 2.3 eV for holes and 0.1 for electrons, against a measured 1.2 and 2.8 (Supardan and colleagues, 2019)."], "against_photoemission": "This very pair wasn't compared. In the check's Al₂O₃ on 4H-SiC, the insulator's conduction edge over the channel's valence edge is 0.82 eV below one group's measured value, and the barrier for holes is 0.71 eV above one group's measured value. In the check's Al₂Hf₂O₇ on 4H-SiC, the insulator's conduction edge over the channel's valence edge is 0.24 eV below one group's measured value, and the barrier for holes is 1.01 eV above one group's measured value. This design may miss by another amount.", "quench_ps": 14.1, "partly_crystallised": false, "strongest_bragg_peak_of_the_cations": 0.18, "barriers_ev": {"electrons": 2.111, "holes": 3.238}, "r2scan_gap_at_one_k_point_ev": 0.961, "largest_force_left_ev_angstrom": 0.106, "structure_from_learned_potential": {"lattice_angstrom": [[9.228, 5.328, 0.0], [-9.228, 5.328, 0.0], [0.0, 0.0, 46.98]], "sites_fractional": [["Si", 0.0017, 0.5022, 0.5838], ["Si", 0.1625, 0.8323, 0.5832], ["Si", 0.0005, 0.003, 0.5838], ["Si", 0.1702, 0.3342, 0.5859], ["Si", 0.3368, 0.6702, 0.5834], ["Si", 0.3364, 0.1663, 0.5821], ["Si", 0.4956, 0.495, 0.5849], ["Si", 0.6596, 0.8308, 0.5835], ["Si", 0.4965, 0.0041, 0.5821], ["Si", 0.6721, 0.3397, 0.5848], ["Si", 0.8301, 0.6704, 0.5834], ["Si", 0.833, 0.1653, 0.5836], ["C", 0.1685, 0.6674, 0.5705], ["C", 0.3296, 0.9986, 0.5688], ["C", 0.1694, 0.169, 0.5705], ["C", 0.3325, 0.5009, 0.5707], ["C", 0.4989, 0.8376, 0.5696], ["C", 0.5028, 0.3337, 0.5702], ["C", 0.6606, 0.6648, 0.5704], ["C", 0.8298, 0.9974, 0.5707], ["C", 0.6681, 0.1696, 0.5707], ["C", 0.8356, 0.5044, 0.57], ["C", 0.9981, 0.8353, 0.5698], ["C", 0.0015, 0.3324, 0.5714], ["Si", 0.167, 0.6665, 0.53], ["Si", 0.3323, 0.9996, 0.5292], ["Si", 0.1673, 0.1674, 0.5301], ["Si", 0.3329, 0.4998, 0.5304], ["Si", 0.4998, 0.834, 0.5296], ["Si", 0.5009, 0.3338, 0.53], ["Si", 0.6651, 0.666, 0.5301], ["Si", 0.8324, 0.9992, 0.5301], ["Si", 0.6672, 0.1676, 0.5301], ["Si", 0.8335, 0.5008, 0.5301], ["Si", 0.9996, 0.8337, 0.5299], ["Si", 0.0006, 0.3331, 0.5305], ["C", 0.1667, 0.5, 0.5164], ["C", 0.3333, 0.8333, 0.5164], ["C", 0.1667, 1.0, 0.5164], ["C", 0.3333, 0.3333, 0.5164], ["C", 0.5, 0.6667, 0.5164], ["C", 0.5, 0.1667, 0.5164], ["C", 0.6667, 0.5, 0.5164], ["C", 0.8333, 0.8333, 0.5164], ["C", 0.6667, 1.0, 0.5164], ["C", 0.8333, 0.3333, 0.5164], ["C", 0.0, 0.6667, 0.5164], ["C", 0.0, 0.1667, 0.5164], ["Si", 0.1667, 0.5, 0.4761], ["Si", 0.3333, 0.8333, 0.4761], ["Si", 0.1667, 1.0, 0.4761], ["Si", 0.3333, 0.3333, 0.4761], ["Si", 0.5, 0.6667, 0.4761], ["Si", 0.5, 0.1667, 0.4761], ["Si", 0.6667, 0.5, 0.4761], ["Si", 0.8333, 0.8333, 0.4761], ["Si", 0.6667, 1.0, 0.4761], ["Si", 0.8333, 0.3333, 0.4761], ["Si", 0.0, 0.6667, 0.4761], ["Si", 0.0, 0.1667, 0.4761], ["C", 0.1667, 0.6667, 0.4627], ["C", 0.3333, 0.0, 0.4627], ["C", 0.1667, 0.1667, 0.4627], ["C", 0.3333, 0.5, 0.4627], ["C", 0.5, 0.8333, 0.4627], ["C", 0.5, 0.3333, 0.4627], ["C", 0.6667, 0.6667, 0.4627], ["C", 0.8333, 0.0, 0.4627], ["C", 0.6667, 0.1667, 0.4627], ["C", 0.8333, 0.5, 0.4627], ["C", 0.0, 0.8333, 0.4627], ["C", 0.0, 0.3333, 0.4627], ["Si", 0.1667, 0.6667, 0.4225], ["Si", 0.3333, 0.0, 0.4225], ["Si", 0.1667, 0.1667, 0.4225], ["Si", 0.3333, 0.5, 0.4225], ["Si", 0.5, 0.8333, 0.4225], ["Si", 0.5, 0.3333, 0.4225], ["Si", 0.6667, 0.6667, 0.4225], ["Si", 0.8333, 0.0, 0.4225], ["Si", 0.6667, 0.1667, 0.4225], ["Si", 0.8333, 0.5, 0.4225], ["Si", 0.0, 0.8333, 0.4225], ["Si", 0.0, 0.3333, 0.4225], ["C", 1.0, 0.5, 0.4092], ["C", 0.1667, 0.8333, 0.4092], ["C", 0.0, 0.0, 0.4092], ["C", 0.1667, 0.3333, 0.4092], ["C", 0.3333, 0.6667, 0.4092], ["C", 0.3333, 0.1667, 0.4092], ["C", 0.5, 0.5, 0.4092], ["C", 0.6667, 0.8333, 0.4092], ["C", 0.5, 1.0, 0.4092], ["C", 0.6667, 0.3333, 0.4092], ["C", 0.8333, 0.6667, 0.4092], ["C", 0.8333, 0.1667, 0.4092], ["Si", 1.0, 0.5, 0.3689], ["Si", 0.1667, 0.8333, 0.3689], ["Si", 0.0, 0.0, 0.3689], ["Si", 0.1667, 0.3333, 0.3689], ["Si", 0.3333, 0.6667, 0.3689], ["Si", 0.3333, 0.1667, 0.3689], ["Si", 0.5, 0.5, 0.3689], ["Si", 0.6667, 0.8333, 0.3689], ["Si", 0.5, 1.0, 0.3689], ["Si", 0.6667, 0.3333, 0.3689], ["Si", 0.8333, 0.6667, 0.3689], ["Si", 0.8333, 0.1667, 0.3689], ["C", 0.1667, 0.6667, 0.3555], ["C", 0.3333, 0.0, 0.3555], ["C", 0.1667, 0.1667, 0.3555], ["C", 0.3333, 0.5, 0.3555], ["C", 0.5, 0.8333, 0.3555], ["C", 0.5, 0.3333, 0.3555], ["C", 0.6667, 0.6667, 0.3555], ["C", 0.8333, 0.0, 0.3555], ["C", 0.6667, 0.1667, 0.3555], ["C", 0.8333, 0.5, 0.3555], ["C", 0.0, 0.8333, 0.3555], ["C", 0.0, 0.3333, 0.3555], ["H", 0.1667, 0.6667, 0.3327], ["H", 0.3333, 0.0, 0.3327], ["H", 0.1667, 0.1667, 0.3327], ["H", 0.3333, 0.5, 0.3327], ["H", 0.5, 0.8333, 0.3327], ["H", 0.5, 0.3333, 0.3327], ["H", 0.6667, 0.6667, 0.3327], ["H", 0.8333, 0.0, 0.3327], ["H", 0.6667, 0.1667, 0.3327], ["H", 0.8333, 0.5, 0.3327], ["H", 0.0, 0.8333, 0.3327], ["H", 0.0, 0.3333, 0.3327], ["Si", 0.9944, 0.5104, 0.9962], ["Si", 0.1676, 0.8353, 0.001], ["Si", 0.0073, 0.0003, 0.998], ["Si", 0.1731, 0.3385, 0.9979], ["Si", 0.3285, 0.6669, 0.001], ["Si", 0.3396, 0.1718, 0.0011], ["Si", 0.4996, 0.506, 0.9998], ["Si", 0.6572, 0.8277, 0.9996], ["Si", 0.4979, 0.9979, 0.0003], ["Si", 0.6646, 0.3373, 0.0024], ["Si", 0.8324, 0.672, 0.001], ["Si", 0.8335, 0.1684, 0.005], ["C", 0.1618, 0.6658, 0.0134], ["C", 0.3357, 0.0037, 0.0139], ["C", 0.1691, 0.1705, 0.0121], ["C", 0.3314, 0.5004, 0.0139], ["C", 0.4978, 0.834, 0.0145], ["C", 0.5001, 0.339, 0.0146], ["C", 0.6651, 0.6697, 0.0141], ["C", 0.8333, 0.9987, 0.0104], ["C", 0.6669, 0.1682, 0.0136], ["C", 0.8314, 0.5021, 0.0137], ["C", 0.001, 0.8366, 0.0144], ["C", 0.002, 0.3393, 0.0096], ["Si", 0.165, 0.6661, 0.0533], ["Si", 0.3335, 0.0002, 0.0538], ["Si", 0.1676, 0.1675, 0.053], ["Si", 0.333, 0.4995, 0.0535], ["Si", 0.4991, 0.8328, 0.0539], ["Si", 0.4999, 0.335, 0.0541], ["Si", 0.6658, 0.6669, 0.0537], ["Si", 0.8332, 0.9988, 0.0532], ["Si", 0.6666, 0.1666, 0.0543], ["Si", 0.8337, 0.5012, 0.0536], ["Si", 0.0005, 0.8342, 0.0537], ["Si", 0.0013, 0.3357, 0.053], ["C", 0.1667, 0.5, 0.0669], ["C", 0.3333, 0.8333, 0.0669], ["C", 0.1667, 1.0, 0.0669], ["C", 0.3333, 0.3333, 0.0669], ["C", 0.5, 0.6667, 0.0669], ["C", 0.5, 0.1667, 0.0669], ["C", 0.6667, 0.5, 0.0669], ["C", 0.8333, 0.8333, 0.0669], ["C", 0.6667, 1.0, 0.0669], ["C", 0.8333, 0.3333, 0.0669], ["C", 0.0, 0.6667, 0.0669], ["C", 0.0, 0.1667, 0.0669], ["Si", 0.1667, 0.5, 0.1072], ["Si", 0.3333, 0.8333, 0.1072], ["Si", 0.1667, 1.0, 0.1072], ["Si", 0.3333, 0.3333, 0.1072], ["Si", 0.5, 0.6667, 0.1072], ["Si", 0.5, 0.1667, 0.1072], ["Si", 0.6667, 0.5, 0.1072], ["Si", 0.8333, 0.8333, 0.1072], ["Si", 0.6667, 1.0, 0.1072], ["Si", 0.8333, 0.3333, 0.1072], ["Si", 0.0, 0.6667, 0.1072], ["Si", 0.0, 0.1667, 0.1072], ["C", 0.1667, 0.6667, 0.1206], ["C", 0.3333, 0.0, 0.1206], ["C", 0.1667, 0.1667, 0.1206], ["C", 0.3333, 0.5, 0.1206], ["C", 0.5, 0.8333, 0.1206], ["C", 0.5, 0.3333, 0.1206], ["C", 0.6667, 0.6667, 0.1206], ["C", 0.8333, 0.0, 0.1206], ["C", 0.6667, 0.1667, 0.1206], ["C", 0.8333, 0.5, 0.1206], ["C", 0.0, 0.8333, 0.1206], ["C", 0.0, 0.3333, 0.1206], ["Si", 0.1667, 0.6667, 0.1608], ["Si", 0.3333, 0.0, 0.1608], ["Si", 0.1667, 0.1667, 0.1608], ["Si", 0.3333, 0.5, 0.1608], ["Si", 0.5, 0.8333, 0.1608], ["Si", 0.5, 0.3333, 0.1608], ["Si", 0.6667, 0.6667, 0.1608], ["Si", 0.8333, 0.0, 0.1608], ["Si", 0.6667, 0.1667, 0.1608], ["Si", 0.8333, 0.5, 0.1608], ["Si", 0.0, 0.8333, 0.1608], ["Si", 0.0, 0.3333, 0.1608], ["C", 1.0, 0.5, 0.1741], ["C", 0.1667, 0.8333, 0.1741], ["C", 0.0, 0.0, 0.1741], ["C", 0.1667, 0.3333, 0.1741], ["C", 0.3333, 0.6667, 0.1741], ["C", 0.3333, 0.1667, 0.1741], ["C", 0.5, 0.5, 0.1741], ["C", 0.6667, 0.8333, 0.1741], ["C", 0.5, 1.0, 0.1741], ["C", 0.6667, 0.3333, 0.1741], ["C", 0.8333, 0.6667, 0.1741], ["C", 0.8333, 0.1667, 0.1741], ["Si", 1.0, 0.5, 0.2144], ["Si", 0.1667, 0.8333, 0.2144], ["Si", 0.0, 0.0, 0.2144], ["Si", 0.1667, 0.3333, 0.2144], ["Si", 0.3333, 0.6667, 0.2144], ["Si", 0.3333, 0.1667, 0.2144], ["Si", 0.5, 0.5, 0.2144], ["Si", 0.6667, 0.8333, 0.2144], ["Si", 0.5, 1.0, 0.2144], ["Si", 0.6667, 0.3333, 0.2144], ["Si", 0.8333, 0.6667, 0.2144], ["Si", 0.8333, 0.1667, 0.2144], ["C", 0.1667, 0.6667, 0.2278], ["C", 0.3333, 0.0, 0.2278], ["C", 0.1667, 0.1667, 0.2278], ["C", 0.3333, 0.5, 0.2278], ["C", 0.5, 0.8333, 0.2278], ["C", 0.5, 0.3333, 0.2278], ["C", 0.6667, 0.6667, 0.2278], ["C", 0.8333, 0.0, 0.2278], ["C", 0.6667, 0.1667, 0.2278], ["C", 0.8333, 0.5, 0.2278], ["C", 0.0, 0.8333, 0.2278], ["C", 0.0, 0.3333, 0.2278], ["H", 0.1667, 0.6667, 0.2506], ["H", 0.3333, 0.0, 0.2506], ["H", 0.1667, 0.1667, 0.2506], ["H", 0.3333, 0.5, 0.2506], ["H", 0.5, 0.8333, 0.2506], ["H", 0.5, 0.3333, 0.2506], ["H", 0.6667, 0.6667, 0.2506], ["H", 0.8333, 0.0, 0.2506], ["H", 0.6667, 0.1667, 0.2506], ["H", 0.8333, 0.5, 0.2506], ["H", 0.0, 0.8333, 0.2506], ["H", 0.0, 0.3333, 0.2506], ["O", 0.1725, 0.8015, 0.8709], ["O", 0.3308, 0.5034, 0.8046], ["O", 0.4951, 0.7583, 0.6619], ["O", 0.3296, 0.6627, 0.9672], ["Al", 0.6063, 0.9471, 0.9446], ["O", 0.907, 0.5992, 0.6606], ["O", 0.0152, 0.0315, 0.8963], ["O", 0.1341, 0.9566, 0.7905], ["O", 0.9201, 0.1298, 0.6659], ["O", 0.5152, 0.2713, 0.9249], ["O", 0.7662, 0.0799, 0.9338], ["B", 0.4307, 0.4179, 0.7001], ["Al", 0.4405, 0.0649, 0.8611], ["O", 0.4857, 0.8019, 0.9211], ["Al", 0.1768, 0.3399, 0.8235], ["O", 0.0018, 0.5042, 0.6183], ["Al", 0.0611, 0.8926, 0.89], ["B", 0.606, 0.7596, 0.6815], ["O", 0.2735, 0.398, 0.8592], ["Al", 0.8905, 0.6075, 0.9409], ["O", 0.5474, 0.5033, 0.7179], ["Al", 0.0807, 0.7607, 0.6498], ["O", 0.3065, 0.6886, 0.8858], ["O", 0.6036, 0.1549, 0.8444], ["Al", 0.8198, 0.1789, 0.9027], ["O", 0.2738, 0.6146, 0.7142], ["O", 0.2953, 0.9839, 0.836], ["O", 0.378, 0.0477, 0.6585], ["O", 0.0449, 0.8951, 0.8513], ["O", 0.4919, 0.5734, 0.7618], ["O", 0.8918, 0.7508, 0.8032], ["O", 0.4776, 0.4726, 0.619], ["O", 0.9995, 0.019, 0.6176], ["O", 0.4673, 0.1612, 0.7911], ["O", 0.0308, 0.0013, 0.9641], ["O", 0.7428, 0.4963, 0.92], ["O", 0.0298, 0.1659, 0.8274], ["Al", 0.102, 0.9125, 0.944], ["B", 0.2354, 0.3643, 0.9358], ["B", 0.6811, 0.3578, 0.9141], ["O", 0.0154, 0.708, 0.7694], ["B", 0.3396, 0.9259, 0.6739], ["O", 0.334, 0.2839, 0.711], ["O", 0.4184, 0.9374, 0.6984], ["Al", 0.3473, 0.5366, 0.8846], ["O", 0.8651, 0.4723, 0.8044], ["O", 0.6911, 0.5351, 0.7596], ["O", 0.4785, 0.0161, 0.617], ["O", 0.3646, 0.6866, 0.6186], ["B", 0.7943, 0.2211, 0.7482], ["B", 0.7196, 0.1385, 0.8463], ["O", 0.1842, 0.3425, 0.9627], ["O", 0.8338, 0.6819, 0.9673], ["O", 0.0921, 0.5564, 0.8592], ["O", 0.7291, 0.2779, 0.9035], ["B", 0.5101, 0.2603, 0.9544], ["B", 0.2533, 0.1647, 0.6942], ["Al", 0.3323, 0.9938, 0.7255], ["Al", 0.8264, 0.712, 0.6532], ["Al", 0.3382, 0.1783, 0.909], ["Al", 0.4012, 0.3365, 0.8491], ["B", 0.1834, 0.6793, 0.8717], ["O", 0.8399, 0.2905, 0.6605], ["O", 0.771, 0.1033, 0.8689], ["O", 0.5105, 0.0029, 0.9662], ["Al", 0.4573, 0.6452, 0.9472], ["O", 0.1734, 0.8403, 0.9671], ["O", 0.82, 0.6784, 0.6173], ["O", 0.8074, 0.9434, 0.8243], ["O", 0.2314, 0.7884, 0.6695], ["O", 0.4784, 0.1311, 0.7417], ["Al", 0.8315, 0.5888, 0.7827], ["O", 0.8042, 0.1636, 0.8206], ["O", 0.4489, 0.9525, 0.888], ["O", 0.1591, 0.8324, 0.6173], ["O", 0.3733, 0.1894, 0.966], ["O", 0.8338, 0.1583, 0.6187], ["Al", 0.8995, 0.2542, 0.6943], ["Al", 0.4063, 0.7624, 0.6978], ["Al", 0.0338, 0.0461, 0.653], ["O", 0.2166, 0.2445, 0.9186], ["O", 0.2332, 0.8335, 0.7439], ["O", 0.575, 0.785, 0.7077], ["B", 0.4204, 0.8257, 0.8982], ["O", 0.7699, 0.1854, 0.7205], ["B", 0.5822, 0.5338, 0.7452], ["O", 0.2225, 0.9972, 0.9146], ["O", 0.9901, 0.7685, 0.9197], ["O", 0.0114, 0.2557, 0.9052], ["O", 0.2204, 0.0347, 0.705], ["B", 0.6244, 0.6066, 0.8641], ["O", 0.6258, 0.8121, 0.9648], ["O", 0.6903, 0.3513, 0.6193], ["O", 0.0562, 0.4035, 0.7034], ["O", 0.9212, 0.2655, 0.7622], ["O", 0.4209, 0.4569, 0.6736], ["O", 0.6282, 0.8182, 0.6187], ["B", 0.1545, 0.8576, 0.8426], ["B", 0.0466, 0.8121, 0.7935], ["B", 0.4957, 0.7529, 0.632], ["O", 0.0541, 0.5814, 0.7338], ["B", 0.4013, 0.0711, 0.6301], ["O", 0.6943, 0.2256, 0.7687], ["Al", 0.295, 0.0922, 0.805], ["O", 0.2988, 0.2501, 0.8188], ["O", 0.2064, 0.1825, 0.667], ["Al", 0.3325, 0.3598, 0.6424], ["B", 0.8874, 0.0872, 0.8244], ["O", 0.3201, 0.4973, 0.9228], ["O", 0.5722, 0.483, 0.8479], ["O", 0.107, 0.7493, 0.8194], ["O", 0.1839, 0.3297, 0.6206], ["Al", 0.868, 0.8294, 0.835], ["Al", 0.8771, 0.3106, 0.7948], ["B", 0.5408, 0.1704, 0.7671], ["B", 0.1288, 0.5329, 0.7164], ["O", 0.394, 0.2009, 0.8735], ["Al", 0.8485, 0.44, 0.6396], ["O", 0.9991, 0.8685, 0.6615], ["O", 0.3532, 0.1584, 0.6178], ["B", 0.4114, 0.5364, 0.7835], ["O", 0.7641, 0.7129, 0.8614], ["O", 0.0619, 0.4151, 0.8116], ["O", 0.7077, 0.7344, 0.6726], ["O", 0.5321, 0.6204, 0.883], ["B", 0.1089, 0.7116, 0.7473], ["O", 0.6393, 0.3208, 0.9678], ["Al", 0.0363, 0.5563, 0.8237], ["O", 0.9719, 0.5238, 0.9624], ["B", 0.0641, 0.1661, 0.9049], ["B", 0.8652, 0.1895, 0.646], ["O", 0.4946, 0.5186, 0.9655]]}, "structure_after_r2scan": {"lattice_angstrom": [[9.228, 5.328, 0.0], [-9.228, 5.328, 0.0], [0.0, 0.0, 46.98]], "sites_fractional": [["Si", 0.0023, 0.5002, 0.5836], ["Si", 0.1629, 0.8308, 0.5829], ["Si", 0.0011, 0.0008, 0.5836], ["Si", 0.1734, 0.3323, 0.5857], ["Si", 0.3369, 0.6684, 0.5827], ["Si", 0.3371, 0.1664, 0.5815], ["Si", 0.4988, 0.4968, 0.5834], ["Si", 0.6608, 0.8297, 0.5831], ["Si", 0.4977, 0.0038, 0.5818], ["Si", 0.6731, 0.3378, 0.5843], ["Si", 0.8312, 0.6686, 0.583], ["Si", 0.8341, 0.1639, 0.5832], ["C", 0.1686, 0.6661, 0.5704], ["C", 0.3302, 0.9982, 0.569], ["C", 0.1697, 0.1668, 0.5702], ["C", 0.3334, 0.5001, 0.5701], ["C", 0.4998, 0.8373, 0.5695], ["C", 0.5039, 0.3327, 0.5698], ["C", 0.6635, 0.6654, 0.5698], ["C", 0.8311, 0.9966, 0.5706], ["C", 0.6691, 0.1682, 0.5705], ["C", 0.8364, 0.5029, 0.5699], ["C", 0.9988, 0.8339, 0.5697], ["C", 0.0031, 0.3314, 0.5716], ["Si", 0.1668, 0.6662, 0.53], ["Si", 0.3322, 0.9995, 0.5293], ["Si", 0.1673, 0.1669, 0.53], ["Si", 0.3327, 0.4996, 0.5301], ["Si", 0.5, 0.8341, 0.5295], ["Si", 0.5012, 0.3335, 0.5298], ["Si", 0.6658, 0.6663, 0.5299], ["Si", 0.8325, 0.9988, 0.53], ["Si", 0.6673, 0.1672, 0.53], ["Si", 0.8337, 0.5005, 0.53], ["Si", 0.9997, 0.8334, 0.5299], ["Si", 0.0011, 0.333, 0.5305], ["C", 0.1667, 0.5, 0.5164], ["C", 0.3333, 0.8333, 0.5164], ["C", 0.1667, 1.0, 0.5164], ["C", 0.3333, 0.3333, 0.5164], ["C", 0.5, 0.6667, 0.5164], ["C", 0.5, 0.1667, 0.5164], ["C", 0.6667, 0.5, 0.5164], ["C", 0.8333, 0.8333, 0.5164], ["C", 0.6667, 1.0, 0.5164], ["C", 0.8333, 0.3333, 0.5164], ["C", 0.0, 0.6667, 0.5164], ["C", 0.0, 0.1667, 0.5164], ["Si", 0.1667, 0.5, 0.4761], ["Si", 0.3333, 0.8333, 0.4761], ["Si", 0.1667, 1.0, 0.4761], ["Si", 0.3333, 0.3333, 0.4761], ["Si", 0.5, 0.6667, 0.4761], ["Si", 0.5, 0.1667, 0.4761], ["Si", 0.6667, 0.5, 0.4761], ["Si", 0.8333, 0.8333, 0.4761], ["Si", 0.6667, 1.0, 0.4761], ["Si", 0.8333, 0.3333, 0.4761], ["Si", 0.0, 0.6667, 0.4761], ["Si", 0.0, 0.1667, 0.4761], ["C", 0.1667, 0.6667, 0.4627], ["C", 0.3333, 0.0, 0.4627], ["C", 0.1667, 0.1667, 0.4627], ["C", 0.3333, 0.5, 0.4627], ["C", 0.5, 0.8333, 0.4627], ["C", 0.5, 0.3333, 0.4627], ["C", 0.6667, 0.6667, 0.4627], ["C", 0.8333, 0.0, 0.4627], ["C", 0.6667, 0.1667, 0.4627], ["C", 0.8333, 0.5, 0.4627], ["C", 0.0, 0.8333, 0.4627], ["C", 0.0, 0.3333, 0.4627], ["Si", 0.1667, 0.6667, 0.4225], ["Si", 0.3333, 0.0, 0.4225], ["Si", 0.1667, 0.1667, 0.4225], ["Si", 0.3333, 0.5, 0.4225], ["Si", 0.5, 0.8333, 0.4225], ["Si", 0.5, 0.3333, 0.4225], ["Si", 0.6667, 0.6667, 0.4225], ["Si", 0.8333, 0.0, 0.4225], ["Si", 0.6667, 0.1667, 0.4225], ["Si", 0.8333, 0.5, 0.4225], ["Si", 0.0, 0.8333, 0.4225], ["Si", 0.0, 0.3333, 0.4225], ["C", 1.0, 0.5, 0.4092], ["C", 0.1667, 0.8333, 0.4092], ["C", 0.0, 0.0, 0.4092], ["C", 0.1667, 0.3333, 0.4092], ["C", 0.3333, 0.6667, 0.4092], ["C", 0.3333, 0.1667, 0.4092], ["C", 0.5, 0.5, 0.4092], ["C", 0.6667, 0.8333, 0.4092], ["C", 0.5, 1.0, 0.4092], ["C", 0.6667, 0.3333, 0.4092], ["C", 0.8333, 0.6667, 0.4092], ["C", 0.8333, 0.1667, 0.4092], ["Si", 1.0, 0.5, 0.3689], ["Si", 0.1667, 0.8333, 0.3689], ["Si", 0.0, 0.0, 0.3689], ["Si", 0.1667, 0.3333, 0.3689], ["Si", 0.3333, 0.6667, 0.3689], ["Si", 0.3333, 0.1667, 0.3689], ["Si", 0.5, 0.5, 0.3689], ["Si", 0.6667, 0.8333, 0.3689], ["Si", 0.5, 1.0, 0.3689], ["Si", 0.6667, 0.3333, 0.3689], ["Si", 0.8333, 0.6667, 0.3689], ["Si", 0.8333, 0.1667, 0.3689], ["C", 0.1667, 0.6667, 0.3555], ["C", 0.3333, 0.0, 0.3555], ["C", 0.1667, 0.1667, 0.3555], ["C", 0.3333, 0.5, 0.3555], ["C", 0.5, 0.8333, 0.3555], ["C", 0.5, 0.3333, 0.3555], ["C", 0.6667, 0.6667, 0.3555], ["C", 0.8333, 0.0, 0.3555], ["C", 0.6667, 0.1667, 0.3555], ["C", 0.8333, 0.5, 0.3555], ["C", 0.0, 0.8333, 0.3555], ["C", 0.0, 0.3333, 0.3555], ["H", 0.1667, 0.6667, 0.3327], ["H", 0.3333, 0.0, 0.3327], ["H", 0.1667, 0.1667, 0.3327], ["H", 0.3333, 0.5, 0.3327], ["H", 0.5, 0.8333, 0.3327], ["H", 0.5, 0.3333, 0.3327], ["H", 0.6667, 0.6667, 0.3327], ["H", 0.8333, 0.0, 0.3327], ["H", 0.6667, 0.1667, 0.3327], ["H", 0.8333, 0.5, 0.3327], ["H", 0.0, 0.8333, 0.3327], ["H", 0.0, 0.3333, 0.3327], ["Si", 0.9946, 0.5067, 0.9964], ["Si", 0.1672, 0.8324, 0.0008], ["Si", 0.0062, 0.9974, 0.9978], ["Si", 0.172, 0.3349, 0.9977], ["Si", 0.3282, 0.6641, 0.0006], ["Si", 0.3391, 0.1689, 0.0008], ["Si", 0.4995, 0.5024, 0.9999], ["Si", 0.6574, 0.8248, 0.9999], ["Si", 0.4982, 0.9952, 0.9999], ["Si", 0.6648, 0.3348, 0.0024], ["Si", 0.8317, 0.6683, 0.0007], ["Si", 0.8332, 0.1663, 0.0047], ["C", 0.1624, 0.6638, 0.0132], ["C", 0.3354, 0.0012, 0.0135], ["C", 0.1687, 0.1678, 0.0118], ["C", 0.3311, 0.4979, 0.0136], ["C", 0.4972, 0.8313, 0.0143], ["C", 0.4998, 0.3361, 0.0144], ["C", 0.6653, 0.6667, 0.014], ["C", 0.833, 0.997, 0.0104], ["C", 0.6666, 0.166, 0.0135], ["C", 0.8314, 0.4998, 0.0137], ["C", 0.0002, 0.8336, 0.0141], ["C", 0.0018, 0.3366, 0.0096], ["Si", 0.1651, 0.6657, 0.0532], ["Si", 0.3335, 0.9998, 0.0536], ["Si", 0.1677, 0.1669, 0.0529], ["Si", 0.3329, 0.499, 0.0534], ["Si", 0.4988, 0.8323, 0.0538], ["Si", 0.4997, 0.3347, 0.0541], ["Si", 0.6657, 0.6663, 0.0537], ["Si", 0.8331, 0.9986, 0.0534], ["Si", 0.6664, 0.1662, 0.0543], ["Si", 0.8336, 0.5007, 0.0535], ["Si", 0.0003, 0.8336, 0.0535], ["Si", 0.001, 0.3351, 0.0531], ["C", 0.1667, 0.5, 0.0669], ["C", 0.3333, 0.8333, 0.0669], ["C", 0.1667, 1.0, 0.0669], ["C", 0.3333, 0.3333, 0.0669], ["C", 0.5, 0.6667, 0.0669], ["C", 0.5, 0.1667, 0.0669], ["C", 0.6667, 0.5, 0.0669], ["C", 0.8333, 0.8333, 0.0669], ["C", 0.6667, 1.0, 0.0669], ["C", 0.8333, 0.3333, 0.0669], ["C", 0.0, 0.6667, 0.0669], ["C", 0.0, 0.1667, 0.0669], ["Si", 0.1667, 0.5, 0.1072], ["Si", 0.3333, 0.8333, 0.1072], ["Si", 0.1667, 1.0, 0.1072], ["Si", 0.3333, 0.3333, 0.1072], ["Si", 0.5, 0.6667, 0.1072], ["Si", 0.5, 0.1667, 0.1072], ["Si", 0.6667, 0.5, 0.1072], ["Si", 0.8333, 0.8333, 0.1072], ["Si", 0.6667, 1.0, 0.1072], ["Si", 0.8333, 0.3333, 0.1072], ["Si", 0.0, 0.6667, 0.1072], ["Si", 0.0, 0.1667, 0.1072], ["C", 0.1667, 0.6667, 0.1206], ["C", 0.3333, 0.0, 0.1206], ["C", 0.1667, 0.1667, 0.1206], ["C", 0.3333, 0.5, 0.1206], ["C", 0.5, 0.8333, 0.1206], ["C", 0.5, 0.3333, 0.1206], ["C", 0.6667, 0.6667, 0.1206], ["C", 0.8333, 0.0, 0.1206], ["C", 0.6667, 0.1667, 0.1206], ["C", 0.8333, 0.5, 0.1206], ["C", 0.0, 0.8333, 0.1206], ["C", 0.0, 0.3333, 0.1206], ["Si", 0.1667, 0.6667, 0.1608], ["Si", 0.3333, 0.0, 0.1608], ["Si", 0.1667, 0.1667, 0.1608], ["Si", 0.3333, 0.5, 0.1608], ["Si", 0.5, 0.8333, 0.1608], ["Si", 0.5, 0.3333, 0.1608], ["Si", 0.6667, 0.6667, 0.1608], ["Si", 0.8333, 0.0, 0.1608], ["Si", 0.6667, 0.1667, 0.1608], ["Si", 0.8333, 0.5, 0.1608], ["Si", 0.0, 0.8333, 0.1608], ["Si", 0.0, 0.3333, 0.1608], ["C", 1.0, 0.5, 0.1741], ["C", 0.1667, 0.8333, 0.1741], ["C", 0.0, 0.0, 0.1741], ["C", 0.1667, 0.3333, 0.1741], ["C", 0.3333, 0.6667, 0.1741], ["C", 0.3333, 0.1667, 0.1741], ["C", 0.5, 0.5, 0.1741], ["C", 0.6667, 0.8333, 0.1741], ["C", 0.5, 1.0, 0.1741], ["C", 0.6667, 0.3333, 0.1741], ["C", 0.8333, 0.6667, 0.1741], ["C", 0.8333, 0.1667, 0.1741], ["Si", 1.0, 0.5, 0.2144], ["Si", 0.1667, 0.8333, 0.2144], ["Si", 0.0, 0.0, 0.2144], ["Si", 0.1667, 0.3333, 0.2144], ["Si", 0.3333, 0.6667, 0.2144], ["Si", 0.3333, 0.1667, 0.2144], ["Si", 0.5, 0.5, 0.2144], ["Si", 0.6667, 0.8333, 0.2144], ["Si", 0.5, 1.0, 0.2144], ["Si", 0.6667, 0.3333, 0.2144], ["Si", 0.8333, 0.6667, 0.2144], ["Si", 0.8333, 0.1667, 0.2144], ["C", 0.1667, 0.6667, 0.2278], ["C", 0.3333, 0.0, 0.2278], ["C", 0.1667, 0.1667, 0.2278], ["C", 0.3333, 0.5, 0.2278], ["C", 0.5, 0.8333, 0.2278], ["C", 0.5, 0.3333, 0.2278], ["C", 0.6667, 0.6667, 0.2278], ["C", 0.8333, 0.0, 0.2278], ["C", 0.6667, 0.1667, 0.2278], ["C", 0.8333, 0.5, 0.2278], ["C", 0.0, 0.8333, 0.2278], ["C", 0.0, 0.3333, 0.2278], ["H", 0.1667, 0.6667, 0.2506], ["H", 0.3333, 0.0, 0.2506], ["H", 0.1667, 0.1667, 0.2506], ["H", 0.3333, 0.5, 0.2506], ["H", 0.5, 0.8333, 0.2506], ["H", 0.5, 0.3333, 0.2506], ["H", 0.6667, 0.6667, 0.2506], ["H", 0.8333, 0.0, 0.2506], ["H", 0.6667, 0.1667, 0.2506], ["H", 0.8333, 0.5, 0.2506], ["H", 0.0, 0.8333, 0.2506], ["H", 0.0, 0.3333, 0.2506], ["O", 0.171, 0.78, 0.8726], ["O", 0.3132, 0.45, 0.7969], ["O", 0.4911, 0.7389, 0.6612], ["O", 0.3287, 0.6562, 0.9667], ["Al", 0.6063, 0.9376, 0.9448], ["O", 0.9048, 0.5862, 0.6605], ["O", 0.0156, 0.0232, 0.8948], ["O", 0.1423, 0.9289, 0.7905], ["O", 0.9097, 0.1099, 0.6652], ["O", 0.5175, 0.2656, 0.9247], ["O", 0.7666, 0.0691, 0.9337], ["B", 0.4581, 0.3771, 0.6967], ["Al", 0.4431, 0.0483, 0.8623], ["O", 0.4916, 0.7876, 0.9209], ["Al", 0.1759, 0.3117, 0.8218], ["O", 0.0015, 0.5003, 0.6182], ["Al", 0.0594, 0.8821, 0.8904], ["B", 0.601, 0.7415, 0.6814], ["O", 0.2759, 0.3817, 0.8573], ["Al", 0.8896, 0.5973, 0.9411], ["O", 0.5822, 0.4604, 0.7136], ["Al", 0.0783, 0.7477, 0.6488], ["O", 0.3145, 0.6731, 0.8848], ["O", 0.602, 0.127, 0.844], ["Al", 0.8173, 0.1641, 0.9025], ["O", 0.2695, 0.5916, 0.7103], ["O", 0.2973, 0.96, 0.8373], ["O", 0.3736, 0.0402, 0.6585], ["O", 0.0461, 0.8742, 0.8517], ["O", 0.4714, 0.4841, 0.7549], ["O", 0.897, 0.7267, 0.8032], ["O", 0.4855, 0.4786, 0.6174], ["O", 0.0019, 0.0145, 0.6175], ["O", 0.4704, 0.1368, 0.792], ["O", 0.0279, 0.9953, 0.9637], ["O", 0.7528, 0.4814, 0.9185], ["O", 0.0295, 0.1363, 0.8222], ["Al", 0.0956, 0.9024, 0.9443], ["B", 0.2342, 0.3539, 0.9358], ["B", 0.6805, 0.3419, 0.9134], ["O", 0.0244, 0.6792, 0.7709], ["B", 0.3376, 0.9169, 0.6732], ["O", 0.3471, 0.26, 0.7101], ["O", 0.4188, 0.9246, 0.6972], ["Al", 0.3477, 0.5156, 0.8841], ["O", 0.8661, 0.4472, 0.8057], ["O", 0.7028, 0.5072, 0.7589], ["O", 0.4791, 0.0194, 0.6167], ["O", 0.364, 0.6829, 0.6178], ["B", 0.7974, 0.1975, 0.7488], ["B", 0.719, 0.1127, 0.8463], ["O", 0.1802, 0.3332, 0.9623], ["O", 0.8303, 0.6719, 0.9668], ["O", 0.0908, 0.5344, 0.8614], ["O", 0.717, 0.2546, 0.9015], ["B", 0.512, 0.2583, 0.9543], ["B", 0.2489, 0.1391, 0.6949], ["Al", 0.3311, 0.9702, 0.726], ["Al", 0.8229, 0.6967, 0.6532], ["Al", 0.338, 0.1661, 0.9098], ["Al", 0.4019, 0.315, 0.8488], ["B", 0.184, 0.6593, 0.8731], ["O", 0.8381, 0.2782, 0.6608], ["O", 0.7728, 0.0822, 0.8692], ["O", 0.5118, 0.9974, 0.9657], ["Al", 0.4566, 0.6361, 0.9476], ["O", 0.1715, 0.8344, 0.9668], ["O", 0.8219, 0.674, 0.617], ["O", 0.8061, 0.9159, 0.8245], ["O", 0.2326, 0.7785, 0.668], ["O", 0.4792, 0.1024, 0.7428], ["Al", 0.8376, 0.5636, 0.783], ["O", 0.8034, 0.1361, 0.8205], ["O", 0.449, 0.9356, 0.8889], ["O", 0.1608, 0.8312, 0.6172], ["O", 0.3743, 0.1868, 0.9654], ["O", 0.8326, 0.1535, 0.6183], ["Al", 0.8951, 0.2304, 0.6939], ["Al", 0.3985, 0.7455, 0.6953], ["Al", 0.028, 0.0298, 0.6532], ["O", 0.2157, 0.2345, 0.9182], ["O", 0.2363, 0.8048, 0.743], ["O", 0.5642, 0.7635, 0.7073], ["B", 0.4236, 0.8087, 0.8982], ["O", 0.7706, 0.1608, 0.7212], ["B", 0.5931, 0.4828, 0.7416], ["O", 0.2184, 0.9859, 0.9148], ["O", 0.9849, 0.7592, 0.9197], ["O", 0.0102, 0.2457, 0.9044], ["O", 0.2158, 0.0095, 0.7064], ["B", 0.6252, 0.5802, 0.8633], ["O", 0.6255, 0.8046, 0.9651], ["O", 0.6911, 0.3455, 0.6189], ["O", 0.0539, 0.3745, 0.7032], ["O", 0.9241, 0.2429, 0.7629], ["O", 0.4562, 0.4051, 0.6692], ["O", 0.6277, 0.813, 0.6182], ["B", 0.1562, 0.8347, 0.8441], ["B", 0.0538, 0.7852, 0.7944], ["B", 0.4946, 0.7424, 0.6311], ["O", 0.0572, 0.5514, 0.7347], ["B", 0.4023, 0.0714, 0.6304], ["O", 0.6968, 0.2012, 0.7694], ["Al", 0.2982, 0.0657, 0.8059], ["O", 0.2993, 0.2216, 0.8194], ["O", 0.1934, 0.1564, 0.6693], ["Al", 0.3501, 0.338, 0.6384], ["B", 0.8861, 0.0594, 0.8229], ["O", 0.3198, 0.4856, 0.9225], ["O", 0.5739, 0.4595, 0.8462], ["O", 0.109, 0.7244, 0.8212], ["O", 0.1958, 0.3228, 0.6201], ["Al", 0.8702, 0.8039, 0.8347], ["Al", 0.8786, 0.287, 0.7956], ["B", 0.5431, 0.1441, 0.7681], ["B", 0.1281, 0.5054, 0.7154], ["O", 0.3958, 0.184, 0.8742], ["Al", 0.8474, 0.4279, 0.6396], ["O", 0.9952, 0.8532, 0.661], ["O", 0.3577, 0.1659, 0.6186], ["B", 0.393, 0.4648, 0.7763], ["O", 0.7644, 0.6877, 0.861], ["O", 0.0616, 0.3914, 0.8135], ["O", 0.7048, 0.7199, 0.6726], ["O", 0.5314, 0.59, 0.8825], ["B", 0.1145, 0.6825, 0.7478], ["O", 0.6409, 0.3185, 0.9676], ["Al", 0.0342, 0.5297, 0.8259], ["O", 0.9724, 0.5168, 0.9624], ["B", 0.0633, 0.1562, 0.9043], ["B", 0.86, 0.1764, 0.6457], ["O", 0.494, 0.5104, 0.9653]]}, "definitions": "The barrier for holes is the channel's valence edge less the insulator's, and that for electrons is the insulator's conduction edge less the channel's. By our own rule, the glass's valence edge passes over one filled level for every 20 anions, which in oxides usually puts it 0.2 to 0.7 eV under the highest, and with nitrogen can put it further. Its conduction edge passes over up to as many empty levels that are spread over fewer than ten atoms.", "run_times": ["r²SCAN and HSE06 on the channel's crystal (8 atoms): 8 s on 16 vCPUs (Intel Xeon).", "melt, quench and vibrations of the glass with PET-MAD, 6 runs (130 atoms): 977 to 2,703 s each on 4 vCPUs (AMD EPYC, Intel Xeon).", "r²SCAN relaxation of the glass in the DFT code, 6 runs (130 atoms): 220 to 573 s each on 16 vCPUs (AMD EPYC, Intel Xeon).", "levels of the glass in the DFT code, once with HSE06 and twice with dielectric-dependent PBE0, 6 runs (130 atoms): 246 to 554 s each on 16 vCPUs (AMD EPYC, Intel Xeon).", "melt and quench of the insulator on the channel with PET-MAD, 10 runs (300 atoms): 1,374 to 2,639 s each on 16 vCPUs (AMD EPYC, Intel Xeon).", "r²SCAN relaxation of the stack in the DFT code, 10 runs (396 atoms): 157 to 481 s each on 16 vCPUs (AMD EPYC, Intel Xeon)."]}